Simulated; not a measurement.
{"formula": "VCr4Ga", "space_group": "C2/m", "property": "band gap", "method": {"name": "HSE06, without phonons or spin–orbit coupling", "program": "dft", "known_error": "In our tests HSE06 closed several narrow gaps, of up to 0.3 eV, and an optical one of 0.75 eV. A zero can also be false where the real crystal has a lower symmetry."}, "notes": ["The remaining notes are on the crystal's structure and ground state.", "r²SCAN puts the magnetic metals Cr, Fe and Co too low in energy beside many of their compounds, so one that has been made can seem unstable, most of all where that element is among its competing phases.", "r²SCAN can give a metal moments that are too large, or that the real one lacks, and can choose the wrong order.", "r²SCAN's large moments on Cr made several metals' volumes over 5% too large in our tests."], "structure": {"cell": {"a": 9.458, "b": 3.022, "c": 5.914, "beta": 108.1}, "sites": [["V", "2a", 0, 0, 0], ["Cr", "4i", 0.3261, 0, 0.6689], ["Cr", "4i", 0.331, 0, 0.1597], ["Ga", "2c", 0, 0, 0.5]], "relaxed_in": "r²SCAN", "starting_structure": "a calculated one from the Alexandria database"}, "values": {"band_gap_eV": 0.0}, "ground_state": {"method": "r²SCAN", "program": "dft", "energy_above_hull_meV_per_atom": 39, "band_gap_eV": 0.0, "magnetic_order": "antiferromagnetic"}, "run_times": {"this_property": ["HSE06 single point with band energies (12 atoms, 135 k-points, bands at 13 k-points, spin-polarised): 75 s on 16 vCPUs (AMD EPYC).", "HSE06 single point (12 atoms, 135 k-points, spin-polarised): 43 s on 16 vCPUs (AMD EPYC).", "Together these used 31 vCPU-minutes."]}}